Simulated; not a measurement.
{"formula": "SbSe2", "space_group": "C2/m", "property": "lattice thermal conductivity", "of": {"temperature_K": 300}, "method": {"name": "the phonons' Boltzmann equation by relaxation times, with three-phonon and isotope scattering, and wave-like tunnelling between branches, on forces from r²SCAN+rVV10", "program": "The DFT code and phono3py 4.13, with our own scripts for the force constants", "known_error": "In our tests near 300 K, some in PBEsol, crystals that were too anharmonic for this method or had imaginary modes came out at 0.3 to 4 times the measured value."}, "notes": ["An element's sites are numbered in the order in which the structure lists them.", "Wavevectors q are in the reciprocal axes of the conventional cell.", "The values leave out spin–orbit coupling.", "The remaining notes are on the crystal's structure and ground state.", "Without spin–orbit coupling, a narrow gap in r²SCAN+rVV10 of a compound of Sb, Te, Hg or Tl can be too wide as well as too narrow."], "caution": "Some of these results are doubtful; see the notes after them.", "values": {"conductivity_W_per_m_K": null}, "structure": {"cell": {"a": 16.319, "b": 4.06, "c": 12.188, "beta": 125.35}, "sites": [["Sb", "4i", 0.1191, 0, 0.4163], ["Sb", "4i", 0.1879, 0, 0.076], ["Se", "4i", 0.1635, 0, 0.8455], ["Se", "4i", 0.2913, 0, 0.6509], ["Se", "4i", 0.4119, 0, 0.4441], ["Se", "4i", 0.4672, 0, 0.0652]], "relaxed_in": "r²SCAN+rVV10", "starting_structure": "a calculated one from the Alexandria database"}, "ground_state": {"method": "r²SCAN+rVV10", "program": "dft", "energy_above_hull_meV_per_atom": 0, "magnetic_order": "none"}, "notes_on_the_results": {"notes": ["The conductivity isn't settled, since the fitted force constants give imaginary phonons, among them one of 13i cm⁻¹ at q = (1, 0, 1/2) (in the Brillouin zone of C2/m), moving the atoms mostly along b, with 70% of its kinetic energy on Sb (69% on Sb1) and 30% on Se (18% on Se3 and 12% on Se2), so the crystal may be unstable at 0 K in this method, though the error from the fit or the k-points can be as large in a soft mode.", "With the imaginary modes simply left out, phono3py gives 1.5 W/(m K) at 300 K, as a mean over directions, with principal values from 0.43 to 2.8. That is by relaxation times and tunnelling, and without four-phonon scattering. It may be far off, and counts as no value. In our test in DFT, five real crystals with modes of up to 110i cm⁻¹ came out at 0.3 to 1.9 times their measured conductivities.", "A separate calculation of its harmonic spectrum, by frozen waves, found no imaginary mode at its own wavevectors.", "The remaining notes are on the crystal's structure and ground state.", "Learned potentials relaxed some other structures of this formula and put them higher, and DFT didn't calculate them, so one may still be lower."]}, "run_times": {"this_property": ["Drawing of randomly displaced supercells: 2 s on 4 vCPUs (AMD EPYC).", "r²SCAN+rVV10 single point, 71 runs: from 16 s (48 atoms, 4 k-points) to 3.9 min (60 atoms, 18 k-points) on 4 vCPUs, summing to 60 min.", "r²SCAN+rVV10 single point, 7 runs (60 atoms): from 3 s to 3 s (both of those: 2×2×2 k-mesh) on one H100 GPU, summing to 22 s.", "r²SCAN+rVV10 single point, 44 runs: from 7 s (36 atoms, 2×2×2 k-mesh) to 36 s (60 atoms, 2×2×2 k-mesh) on 16 vCPUs, summing to 12 min.", "r²SCAN DFPT permittivity and Born charges with their ground state (12 atoms, 81 k-points, 375-point k-mesh for the density and further k-points of its own for the field's response): 11 s on one H100 GPU.", "phono3py, harmonic phonons, after a fit of force constants to given forces (12 atoms, 850 q-points): 78 s on 16 vCPUs (AMD EPYC).", "phono3py, phonon Boltzmann transport by relaxation times with three-phonon scattering, after a fit of force constants to given forces (12 atoms, 850 q-points): 5.4 min on 16 vCPUs (Intel Xeon).", "Together these used 9.1 vCPU-hours and 33 s of an H100."]}}